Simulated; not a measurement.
{"formula": "Zr3Pd4Bi2Sb2", "space_group": "I-42m", "property": "lattice thermal conductivity", "of": {"temperature_K": 600}, "method": {"name": "the phonons' Boltzmann equation with three-phonon, four-phonon and isotope scattering, and wave-like tunnelling between branches, on forces from r²SCAN", "program": "The DFT code, phono3py 4.13 and FourPhonon 1.3, with our own scripts for the force constants", "known_error": "In our test of r²SCAN near 300 K on 44 crystals that are bonded in three dimensions, it lay typically 13% above single crystals' measured values and 50% above polycrystals', and one in ten was off by a factor of 2."}, "notes": ["The crystal is taken as perfectly ordered, and any mixing of its elements on one kind of site, as in a solid solution, would usually lower the conductivity, and greatly if their masses differ widely.", "The conductivity is a mean over directions, for the perfect lattice as it is at 0 K, whether or not that survives to this temperature.", "The force constants were fitted to the forces in 126 randomly displaced supercells, with Born charges found by perturbation theory with r²SCAN.", "The strongest bonds set the cubic forces' share, which says little of a loosely held atom.", "The carriers' medians are weighted by the heat that each mode carries, and that of the free path needn't be the product of the other two. These medians follow whichever modes still carry the heat, so more scattering can raise them.", "Branches are counted from the lowest at each wavevector.", "The phonons' mesh has 810 wavevectors, and a listed mode's share of the heat is that of all its equivalent wavevectors together. The modes nearest Γ also stand for the longer waves that the mesh misses, so their shares, and those of the lowest frequencies, depend on the mesh.", "Tunnelling between branches is in the conductivity, and is left out of the shares of the heat and of the medians.", "Wavevectors q are in the reciprocal axes of the conventional cell.", "The vibrations are calculated without spin–orbit coupling, which can shift them with such heavy atoms."], "caution": "The crystal's structure or ground state is in some doubt; see the notes after the results.", "structure": {"cell": {"a": 6.44, "c": 12.498}, "sites": [["Zr", "2a", 0, 0, 0], ["Zr", "4d", 0, 0.5, 0.25], ["Pd", "8i", 0.2362, 0.2362, 0.1255], ["Bi", "4e", 0, 0, 0.2669], ["Sb", "4c", 0, 0.5, 0]], "relaxed_in": "r²SCAN", "starting_structure": "a calculated one from the Open Quantum Materials Database"}, "values": {"conductivity_W_per_m_K": 3.1, "conductivity_by_axis_W_per_m_K": {"a": 3.1, "b": 3.1, "c": 3.0}, "isotopically_pure_conductivity_W_per_m_K": 3.1, "conductivity_in_100_nm_grains_W_per_m_K": 1.9, "conductivity_by_axis_within_one_100_nm_grain_W_per_m_K": {"a": 2.0, "b": 2.0, "c": 1.8}, "frequency_below_which_heat_is_carried_in_100_nm_grains_cm-1": {"50%": 45, "90%": 95}, "percent_of_heat_by_the_lowest_three_branches_in_100_nm_grains": 77, "lattice_thermal_diffusivity_mm2_per_s": 1.8, "isochoric_heat_capacity_MJ_per_m3_K": 1.74, "heat_carriers": {"median_free_path_nm": 52, "median_speed_km_per_s": 2.0, "median_lifetime_ps": 20, "percent_of_heat_capacity_that_carries_half_the_heat": 0.7}, "frequency_below_which_heat_is_carried_cm-1": {"50%": 36, "90%": 80}, "percent_of_heat_by_frequency_cm-1": {"0 to 20": 18, "20 to 40": 39, "40 to 60": 26, "60 to 80": 7, "80 to 100": 4, "100 to 120": 2, "over 120": 4}, "percent_of_heat_by_branch": {"1": 31, "2": 28, "3": 26, "4": 2, "5": 1, "6": 2, "7 to 33": 9}, "modes_that_carry_the_most_heat": [{"branch": 3, "at": "q = (1/9, 0, 0)", "equivalent_wavevectors": 4, "frequency_cm-1": 24, "speed_km_per_s": 4.1, "lifetime_ps": 64, "percent_of_heat": 5.4}, {"branch": 3, "at": "q = (1/9, 0, 1/5)", "equivalent_wavevectors": 8, "frequency_cm-1": 33, "speed_km_per_s": 4.1, "lifetime_ps": 29, "percent_of_heat": 4.0}, {"branch": 1, "at": "q = (1/9, 0, 0)", "equivalent_wavevectors": 4, "frequency_cm-1": 13, "speed_km_per_s": 2.3, "lifetime_ps": 130, "percent_of_heat": 3.5}, {"branch": 1, "at": "q = (1/9, 0, 1/5)", "equivalent_wavevectors": 8, "frequency_cm-1": 15, "speed_km_per_s": 1.9, "lifetime_ps": 87, "percent_of_heat": 2.8}, {"branch": 3, "at": "q = (0, 0, 1/5)", "equivalent_wavevectors": 2, "frequency_cm-1": 22, "speed_km_per_s": 4.1, "lifetime_ps": 69, "percent_of_heat": 2.6}, {"branch": 2, "at": "q = (1/9, 0, 0)", "equivalent_wavevectors": 4, "frequency_cm-1": 14, "speed_km_per_s": 2.4, "lifetime_ps": 89, "percent_of_heat": 2.6}, {"branch": 2, "at": "q = (1/9, 0, 1/5)", "equivalent_wavevectors": 8, "frequency_cm-1": 19, "speed_km_per_s": 2.3, "lifetime_ps": 54, "percent_of_heat": 2.5}, {"branch": 3, "at": "q = (1/9, 1/9, 1/5)", "equivalent_wavevectors": 8, "frequency_cm-1": 42, "speed_km_per_s": 4.0, "lifetime_ps": 20, "percent_of_heat": 2.4}], "heat_capacity_weighted_anharmonic_linewidth_percent_of_frequency": 1.4, "cubic_forces_at_classical_thermal_displacements_percent_of_harmonic": 23, "four_phonon_percent_of_heat_carrying_phonons_scattering": 6, "tunnelling_percent_of_conductivity": 4}, "ground_state": {"method": "r²SCAN", "program": "dft", "energy_above_hull_meV_per_atom": 10, "magnetic_order": "none"}, "notes_on_the_results": {"notes": ["The conductivity would be 6% higher without four-phonon scattering, and unchanged in the relaxation-time approximation.", "Our own correction for the longest sound waves, which phono3py's mesh samples poorly, gives 14% of the conductivity.", "The grains' walls are taken to scatter every phonon. The conductivity in grains includes 0.13 W/(m K) of tunnelling, which was calculated again with the walls' scattering added to the modes' widths. The values by axis within one grain include tunnelling.", "Tunnelling isn't calculated again for the mean values without four-phonon scattering and with one isotope of each element, but is held at 0.13 W/(m K).", "By the fitted force constants, the lowest optical mode at Γ is 75 cm⁻¹, moving the atoms mostly along c, with 84% of its kinetic energy on Bi and 16% on Pd; and the lowest mode of the waves that double the cell, at q = (1/2, 0, 1/2), is 48 cm⁻¹, with 39% of its kinetic energy on Bi, 30% on Pd, 16% on Sb and 14% on Zr. A mode can be low because its atoms are heavy, so these shares needn't show which atom is held most loosely.", "A separate calculation of its harmonic spectrum, by frozen waves, found no imaginary mode at its own wavevectors.", "The remaining notes are on the crystal's structure and ground state.", "Without spin–orbit coupling, a narrow gap in r²SCAN of a compound of Sb, Te, Hg or Tl can be too wide as well as too narrow."]}, "run_times": {"this_property": ["Drawing of randomly displaced supercells: 1 s on 4 vCPUs (AMD EPYC).", "r²SCAN single point, 118 runs: from 8 s (33 atoms, 12 k-points) to 2.5 min (55 atoms, 16 k-points) on 16 vCPUs, summing to 53 min.", "r²SCAN single point, 12 runs (33 atoms, 9 k-points): 38 to 77 s each on 4 vCPUs (Intel Xeon), summing to 11 min.", "r²SCAN DFPT permittivity and Born charges with their ground state (11 atoms, 5×5×5 k-mesh, further k-points of its own for the field's response): 58 s on 16 vCPUs (Intel Xeon).", "phono3py and FourPhonon, phonon Boltzmann transport with three-phonon scattering and randomly sampled four-phonon processes, after a fit of force constants to given forces (11 atoms, 810 three-phonon q-points): 3.1 min on 16 vCPUs (AMD EPYC).", "Together these used 16 vCPU-hours."]}}